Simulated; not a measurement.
{"material": "amorphous Y₀.₉Si₀.₁O₁.₅₅ on GaN", "family": "amorphous insulators on GaN and silicon carbide", "design": {"channel": "GaN", "host": "Y", "guest": "Si", "share": 0.1, "nitrogen": 0}, "what": "one periodic stack of partly crystallised Y₀.₉Si₀.₁O₁.₅₅ and GaN(0001), with two interfaces", "formula": "Ga120Y36H18N120O71Si4", "method": "Quenched from the melt with the learned potential PET-MAD, and partly relaxed in r²SCAN with the channel's inner planes held. The barriers use this stack's line-up, HSE06 edges for the channel, and dielectric-dependent PBE0 edges for the vibrating glass. The channel is two mirrored halves, whose backs are capped with hydrogen and face each other across a gap.", "check_against_measurements": {"summary": "Barriers for holes were compared with 18 photoemission values from three groups, mostly of simple oxides on GaN. A change of insulator within one group's values was 0.63 eV off, against 1.03 eV for predicting no change, but among the metal oxides alone it was hardly better than predicting no change. Barriers for electrons failed the same check (1.6 eV off, no better than no change), and oxynitrides, the interface's own dipole and the other properties are unchecked.", "properties": {"barrier for holes": {"bar": "missed, with an error in a change of 0.63 eV, where 0.5 was allowed and predicting no change gives 1.03", "least_change_taken_as_resolved": "0.65 eV"}}, "failed": {"barrier for electrons": "an error in a change of 1.63 eV, against a bar of 0.50 and 1.60 for predicting no change"}}, "known_limit": "Against 12 measured cases on GaN and SiC, ten of this method's conduction edges were within about 0.8 eV, as often high as low. MgO's was about 3 eV too low, and that of an oxide of Al and Ti 1.5 eV too high. So a change in the barrier for electrons between insulators was no better than predicting none.", "caveats": ["By our own rule, a cell is partly crystallised if its cations' strongest Bragg peak is over half a perfect crystal's. Glassy ones have 0.15 to 0.4 of it, and some lie between.", "The hybrid's gaps of these glasses can miss those of real films by about 2 eV either way. Silica's is 9.9 eV against a measured 8.9 (Afanas'ev and Stesmans, 2000), and MgO's barriers on GaN are 2.3 eV for holes and 0.1 for electrons, against a measured 1.2 and 2.8 (Supardan and colleagues, 2019)."], "quench_ps": 13.8, "partly_crystallised": true, "strongest_bragg_peak_of_the_cations": 0.574, "barriers_ev": {"electrons": 0.885, "holes": 1.986}, "r2scan_gap_at_one_k_point_ev": 2.264, "largest_force_left_ev_angstrom": 0.116, "structure_from_learned_potential": {"lattice_angstrom": [[9.567, 5.524, 0.0], [-9.567, 5.524, 0.0], [0.0, 0.0, 45.588]], "sites_fractional": [["Ga", 0.9993, 0.5001, 0.6163], ["Ga", 0.1661, 0.8306, 0.616], ["Ga", 0.0086, 0.9991, 0.615], ["Ga", 0.1672, 0.3299, 0.6146], ["Ga", 0.3332, 0.6644, 0.616], ["Ga", 0.341, 0.1618, 0.6138], ["Ga", 0.4985, 0.4958, 0.6157], ["Ga", 0.6712, 0.832, 0.6177], ["Ga", 0.5012, 0.9969, 0.6134], ["Ga", 0.6684, 0.327, 0.6139], ["Ga", 0.8269, 0.6593, 0.6168], ["Ga", 0.834, 0.1642, 0.6156], ["N", 0.1676, 0.6645, 0.6015], ["N", 0.3333, 0.9916, 0.6001], ["N", 0.1732, 0.1663, 0.6005], ["N", 0.3332, 0.4986, 0.6015], ["N", 0.5032, 0.8298, 0.6021], ["N", 0.5053, 0.3336, 0.6008], ["N", 0.6648, 0.6648, 0.6018], ["N", 0.8373, 0.9991, 0.6026], ["N", 0.6686, 0.162, 0.6003], ["N", 0.8324, 0.4961, 0.6013], ["N", 0.997, 0.8262, 0.602], ["N", 0.9987, 0.3311, 0.6021], ["Ga", 0.1669, 0.6664, 0.5589], ["Ga", 0.3328, 0.9985, 0.5579], ["Ga", 0.1675, 0.1668, 0.5582], ["Ga", 0.3335, 0.5001, 0.5587], ["Ga", 0.5006, 0.8322, 0.5589], ["Ga", 0.5009, 0.334, 0.5583], ["Ga", 0.6666, 0.6666, 0.5591], ["Ga", 0.8335, 0.9996, 0.5591], ["Ga", 0.6672, 0.1663, 0.5578], ["Ga", 0.8336, 0.5, 0.5587], ["Ga", 0.9995, 0.8319, 0.559], ["Ga", 0.9997, 0.3334, 0.5589], ["N", 0.0, 0.5, 0.5444], ["N", 0.1667, 0.8333, 0.5444], ["N", 0.0, 0.0, 0.5444], ["N", 0.1667, 0.3333, 0.5444], ["N", 0.3333, 0.6667, 0.5444], ["N", 0.3333, 0.1667, 0.5444], ["N", 0.5, 0.5, 0.5444], ["N", 0.6667, 0.8333, 0.5444], ["N", 0.5, 0.0, 0.5444], ["N", 0.6667, 0.3333, 0.5444], ["N", 0.8333, 0.6667, 0.5444], ["N", 0.8333, 0.1667, 0.5444], ["Ga", 0.0, 0.5, 0.5015], ["Ga", 0.1667, 0.8333, 0.5015], ["Ga", 0.0, 0.0, 0.5015], ["Ga", 0.1667, 0.3333, 0.5015], ["Ga", 0.3333, 0.6667, 0.5015], ["Ga", 0.3333, 0.1667, 0.5015], ["Ga", 0.5, 0.5, 0.5015], ["Ga", 0.6667, 0.8333, 0.5015], ["Ga", 0.5, 0.0, 0.5015], ["Ga", 0.6667, 0.3333, 0.5015], ["Ga", 0.8333, 0.6667, 0.5015], ["Ga", 0.8333, 0.1667, 0.5015], ["N", 0.1667, 0.6667, 0.4875], ["N", 0.3333, 1.0, 0.4875], ["N", 0.1667, 0.1667, 0.4875], ["N", 0.3333, 0.5, 0.4875], ["N", 0.5, 0.8333, 0.4875], ["N", 0.5, 0.3333, 0.4875], ["N", 0.6667, 0.6667, 0.4875], ["N", 0.8333, 1.0, 0.4875], ["N", 0.6667, 0.1667, 0.4875], ["N", 0.8333, 0.5, 0.4875], ["N", 0.0, 0.8333, 0.4875], ["N", 1.0, 0.3333, 0.4875], ["Ga", 0.1667, 0.6667, 0.4445], ["Ga", 0.3333, 1.0, 0.4445], ["Ga", 0.1667, 0.1667, 0.4445], ["Ga", 0.3333, 0.5, 0.4445], ["Ga", 0.5, 0.8333, 0.4445], ["Ga", 0.5, 0.3333, 0.4445], ["Ga", 0.6667, 0.6667, 0.4445], ["Ga", 0.8333, 1.0, 0.4445], ["Ga", 0.6667, 0.1667, 0.4445], ["Ga", 0.8333, 0.5, 0.4445], ["Ga", 0.0, 0.8333, 0.4445], ["Ga", 1.0, 0.3333, 0.4445], ["N", 0.0, 0.5, 0.4305], ["N", 0.1667, 0.8333, 0.4305], ["N", 0.0, 0.0, 0.4305], ["N", 0.1667, 0.3333, 0.4305], ["N", 0.3333, 0.6667, 0.4305], ["N", 0.3333, 0.1667, 0.4305], ["N", 0.5, 0.5, 0.4305], ["N", 0.6667, 0.8333, 0.4305], ["N", 0.5, 0.0, 0.4305], ["N", 0.6667, 0.3333, 0.4305], ["N", 0.8333, 0.6667, 0.4305], ["N", 0.8333, 0.1667, 0.4305], ["Ga", 0.0, 0.5, 0.3876], ["Ga", 0.1667, 0.8333, 0.3876], ["Ga", 0.0, 0.0, 0.3876], ["Ga", 0.1667, 0.3333, 0.3876], ["Ga", 0.3333, 0.6667, 0.3876], ["Ga", 0.3333, 0.1667, 0.3876], ["Ga", 0.5, 0.5, 0.3876], ["Ga", 0.6667, 0.8333, 0.3876], ["Ga", 0.5, 0.0, 0.3876], ["Ga", 0.6667, 0.3333, 0.3876], ["Ga", 0.8333, 0.6667, 0.3876], ["Ga", 0.8333, 0.1667, 0.3876], ["N", 0.1667, 0.6667, 0.3735], ["N", 0.3333, 1.0, 0.3735], ["N", 0.1667, 0.1667, 0.3735], ["N", 0.3333, 0.5, 0.3735], ["N", 0.5, 0.8333, 0.3735], ["N", 0.5, 0.3333, 0.3735], ["N", 0.6667, 0.6667, 0.3735], ["N", 0.8333, 1.0, 0.3735], ["N", 0.6667, 0.1667, 0.3735], ["N", 0.8333, 0.5, 0.3735], ["N", 0.0, 0.8333, 0.3735], ["N", 1.0, 0.3333, 0.3735], ["H", 0.3333, 1.0, 0.3512], ["H", 0.1667, 0.1667, 0.3512], ["H", 0.3333, 0.5, 0.3512], ["H", 0.5, 0.8333, 0.3512], ["H", 0.6667, 0.6667, 0.3512], ["H", 0.6667, 0.1667, 0.3512], ["H", 0.8333, 0.5, 0.3512], ["H", 0.0, 0.8333, 0.3512], ["H", 1.0, 0.3333, 0.3512], ["Ga", 0.9946, 0.508, 0.0002], ["Ga", 0.1627, 0.8367, 0.9978], ["Ga", 0.9954, 0.002, 0.0013], ["Ga", 0.1709, 0.3358, 0.9995], ["Ga", 0.3213, 0.6633, 0.9997], ["Ga", 0.3343, 0.1692, 0.9973], ["Ga", 0.498, 0.5022, 0.0006], ["Ga", 0.6518, 0.8297, 0.0015], ["Ga", 0.5017, 0.0022, 0.9997], ["Ga", 0.6673, 0.3375, 0.0007], ["Ga", 0.8258, 0.6746, 0.0006], ["Ga", 0.8428, 0.1762, 0.9998], ["N", 0.1607, 0.6723, 0.0141], ["N", 0.3323, 0.0027, 0.0122], ["N", 0.1678, 0.1677, 0.0135], ["N", 0.3319, 0.5018, 0.0145], ["N", 0.4876, 0.8319, 0.0148], ["N", 0.4971, 0.333, 0.0136], ["N", 0.6604, 0.6685, 0.0155], ["N", 0.8258, 0.0003, 0.0138], ["N", 0.6699, 0.1699, 0.0137], ["N", 0.8289, 0.5071, 0.0143], ["N", 0.9985, 0.8366, 0.014], ["N", 0.0066, 0.3441, 0.014], ["Ga", 0.1662, 0.6679, 0.0566], ["Ga", 0.3329, 0.0003, 0.0558], ["Ga", 0.1678, 0.1672, 0.0565], ["Ga", 0.3332, 0.5004, 0.0569], ["Ga", 0.4978, 0.8329, 0.0571], ["Ga", 0.4991, 0.3328, 0.0565], ["Ga", 0.666, 0.6667, 0.0575], ["Ga", 0.8321, 1.0, 0.0568], ["Ga", 0.6672, 0.1668, 0.0566], ["Ga", 0.833, 0.5011, 0.0569], ["Ga", 0.0005, 0.8335, 0.0567], ["Ga", 0.0015, 0.3352, 0.0567], ["N", 0.0, 0.5, 0.071], ["N", 0.1667, 0.8333, 0.071], ["N", 0.0, 0.0, 0.071], ["N", 0.1667, 0.3333, 0.071], ["N", 0.3333, 0.6667, 0.071], ["N", 0.3333, 0.1667, 0.071], ["N", 0.5, 0.5, 0.071], ["N", 0.6667, 0.8333, 0.071], ["N", 0.5, 0.0, 0.071], ["N", 0.6667, 0.3333, 0.071], ["N", 0.8333, 0.6667, 0.071], ["N", 0.8333, 0.1667, 0.071], ["Ga", 0.0, 0.5, 0.1139], ["Ga", 0.1667, 0.8333, 0.1139], ["Ga", 0.0, 0.0, 0.1139], ["Ga", 0.1667, 0.3333, 0.1139], ["Ga", 0.3333, 0.6667, 0.1139], ["Ga", 0.3333, 0.1667, 0.1139], ["Ga", 0.5, 0.5, 0.1139], ["Ga", 0.6667, 0.8333, 0.1139], ["Ga", 0.5, 0.0, 0.1139], ["Ga", 0.6667, 0.3333, 0.1139], ["Ga", 0.8333, 0.6667, 0.1139], ["Ga", 0.8333, 0.1667, 0.1139], ["N", 0.1667, 0.6667, 0.128], ["N", 0.3333, 1.0, 0.128], ["N", 0.1667, 0.1667, 0.128], ["N", 0.3333, 0.5, 0.128], ["N", 0.5, 0.8333, 0.128], ["N", 0.5, 0.3333, 0.128], ["N", 0.6667, 0.6667, 0.128], ["N", 0.8333, 1.0, 0.128], ["N", 0.6667, 0.1667, 0.128], ["N", 0.8333, 0.5, 0.128], ["N", 0.0, 0.8333, 0.128], ["N", 1.0, 0.3333, 0.128], ["Ga", 0.1667, 0.6667, 0.1709], ["Ga", 0.3333, 1.0, 0.1709], ["Ga", 0.1667, 0.1667, 0.1709], ["Ga", 0.3333, 0.5, 0.1709], ["Ga", 0.5, 0.8333, 0.1709], ["Ga", 0.5, 0.3333, 0.1709], ["Ga", 0.6667, 0.6667, 0.1709], ["Ga", 0.8333, 1.0, 0.1709], ["Ga", 0.6667, 0.1667, 0.1709], ["Ga", 0.8333, 0.5, 0.1709], ["Ga", 0.0, 0.8333, 0.1709], ["Ga", 1.0, 0.3333, 0.1709], ["N", 0.0, 0.5, 0.185], ["N", 0.1667, 0.8333, 0.185], ["N", 0.0, 0.0, 0.185], ["N", 0.1667, 0.3333, 0.185], ["N", 0.3333, 0.6667, 0.185], ["N", 0.3333, 0.1667, 0.185], ["N", 0.5, 0.5, 0.185], ["N", 0.6667, 0.8333, 0.185], ["N", 0.5, 0.0, 0.185], ["N", 0.6667, 0.3333, 0.185], ["N", 0.8333, 0.6667, 0.185], ["N", 0.8333, 0.1667, 0.185], ["Ga", 0.0, 0.5, 0.2279], ["Ga", 0.1667, 0.8333, 0.2279], ["Ga", 0.0, 0.0, 0.2279], ["Ga", 0.1667, 0.3333, 0.2279], ["Ga", 0.3333, 0.6667, 0.2279], ["Ga", 0.3333, 0.1667, 0.2279], ["Ga", 0.5, 0.5, 0.2279], ["Ga", 0.6667, 0.8333, 0.2279], ["Ga", 0.5, 0.0, 0.2279], ["Ga", 0.6667, 0.3333, 0.2279], ["Ga", 0.8333, 0.6667, 0.2279], ["Ga", 0.8333, 0.1667, 0.2279], ["N", 0.1667, 0.6667, 0.2419], ["N", 0.3333, 1.0, 0.2419], ["N", 0.1667, 0.1667, 0.2419], ["N", 0.3333, 0.5, 0.2419], ["N", 0.5, 0.8333, 0.2419], ["N", 0.5, 0.3333, 0.2419], ["N", 0.6667, 0.6667, 0.2419], ["N", 0.8333, 1.0, 0.2419], ["N", 0.6667, 0.1667, 0.2419], ["N", 0.8333, 0.5, 0.2419], ["N", 0.0, 0.8333, 0.2419], ["N", 1.0, 0.3333, 0.2419], ["H", 0.3333, 1.0, 0.2643], ["H", 0.1667, 0.1667, 0.2643], ["H", 0.3333, 0.5, 0.2643], ["H", 0.5, 0.8333, 0.2643], ["H", 0.6667, 0.6667, 0.2643], ["H", 0.6667, 0.1667, 0.2643], ["H", 0.8333, 0.5, 0.2643], ["H", 0.0, 0.8333, 0.2643], ["H", 1.0, 0.3333, 0.2643], ["Y", 0.1444, 0.1416, 0.9333], ["Y", 0.2629, 0.421, 0.8707], ["O", 0.6722, 0.2897, 0.6553], ["O", 0.3246, 0.6163, 0.8405], ["Y", 0.791, 0.8797, 0.937], ["O", 0.4919, 0.4876, 0.6562], ["O", 0.001, 0.3366, 0.7212], ["O", 0.2336, 0.5562, 0.9017], ["Y", 0.7027, 0.1866, 0.9373], ["Y", 0.5114, 0.6627, 0.6834], ["Y", 0.2261, 0.7042, 0.8687], ["O", 0.0898, 0.1068, 0.7126], ["Y", 0.3859, 0.4001, 0.74], ["Si", 0.1568, 0.9386, 0.8236], ["Y", 0.4902, 0.6538, 0.8087], ["O", 0.7805, 0.0544, 0.9081], ["O", 0.9761, 0.7996, 0.7244], ["O", 0.5383, 0.1918, 0.9056], ["Y", 0.5258, 0.1952, 0.7418], ["O", 0.1883, 0.2005, 0.7652], ["O", 0.3143, 0.507, 0.7115], ["O", 0.415, 0.9072, 0.8878], ["O", 0.4974, 0.5005, 0.9604], ["O", 0.6591, 0.7907, 0.842], ["Y", 0.9506, 0.4731, 0.7474], ["O", 0.2203, 0.8364, 0.8283], ["O", 0.5472, 0.0084, 0.834], ["O", 0.4389, 0.4535, 0.8983], ["O", 0.6301, 0.1357, 0.7051], ["O", 0.2319, 0.0388, 0.8934], ["O", 0.9805, 0.5268, 0.9593], ["O", 0.047, 0.9227, 0.8499], ["Y", 0.3426, 0.8471, 0.6816], ["O", 0.8036, 0.1473, 0.6586], ["O", 0.0377, 0.5206, 0.8484], ["O", 0.3298, 0.4973, 0.7783], ["O", 0.5274, 0.0073, 0.6548], ["O", 0.9615, 0.906, 0.9056], ["O", 0.8799, 0.3215, 0.9002], ["Y", 0.4036, 0.9407, 0.7955], ["O", 0.8038, 0.5049, 0.7723], ["Y", 0.1237, 0.4761, 0.8097], ["Y", 0.3046, 0.2847, 0.8055], ["Y", 0.4644, 0.1149, 0.8625], ["O", 0.1604, 0.314, 0.8305], ["O", 0.4808, 0.4657, 0.8333], ["O", 0.6167, 0.759, 0.9021], ["Y", 0.7634, 0.1631, 0.8118], ["O", 0.8386, 0.134, 0.8561], ["O", 0.674, 0.3409, 0.9604], ["Y", 0.3472, 0.9795, 0.9314], ["Y", 0.9861, 0.1779, 0.7508], ["O", 0.692, 0.6839, 0.7863], ["O", 0.8185, 0.9912, 0.7269], ["Y", 0.6344, 0.9483, 0.7475], ["O", 0.1628, 0.6624, 0.7088], ["O", 0.4641, 0.7995, 0.778], ["O", 0.4775, 0.8113, 0.7146], ["Y", 0.7786, 0.6483, 0.7435], ["Y", 0.1355, 0.9863, 0.7457], ["Si", 0.8996, 0.1901, 0.8889], ["Y", 0.3043, 0.6523, 0.7443], ["O", 0.9391, 0.3156, 0.7834], ["O", 0.063, 0.2388, 0.8971], ["O", 0.1698, 0.8283, 0.6566], ["O", 0.156, 0.8435, 0.9563], ["O", 0.8187, 0.713, 0.9608], ["O", 0.1611, 0.3227, 0.6549], ["Y", 0.5421, 0.3747, 0.9312], ["O", 0.8008, 0.6232, 0.6565], ["O", 0.0637, 0.916, 0.7944], ["O", 0.6071, 0.8052, 0.9621], ["O", 0.0021, 0.514, 0.6562], ["O", 0.1347, 0.6093, 0.773], ["Y", 0.6648, 0.4629, 0.8076], ["O", 0.3404, 0.6738, 0.6573], ["O", 0.8821, 0.2196, 0.9605], ["O", 0.0741, 0.7576, 0.8906], ["Y", 0.6208, 0.9206, 0.8726], ["O", 0.591, 0.5716, 0.7173], ["Y", 0.1281, 0.461, 0.6834], ["O", 0.8143, 0.5055, 0.7123], ["Y", 0.6341, 0.6076, 0.873], ["O", 0.276, 0.6206, 0.9608], ["O", 0.9843, 0.014, 0.9613], ["O", 0.6742, 0.303, 0.8385], ["Y", 0.8758, 0.0071, 0.6815], ["O", 0.4293, 0.2717, 0.7101], ["Y", 0.2367, 0.1952, 0.676], ["Y", 0.9516, 0.6755, 0.9351], ["O", 0.492, 0.3319, 0.7742], ["O", 0.0362, 0.0158, 0.6546], ["Y", 0.4414, 0.6292, 0.9348], ["O", 0.812, 0.01, 0.7891], ["O", 0.3393, 0.1663, 0.9543], ["O", 0.7477, 0.5326, 0.9036], ["O", 0.3377, 0.9975, 0.7522], ["Si", 0.0781, 0.906, 0.885], ["Y", 0.6314, 0.4371, 0.6816], ["Y", 0.081, 0.4261, 0.9384], ["O", 0.3699, 0.1533, 0.6523], ["Si", 0.6596, 0.1472, 0.6698], ["O", 0.3031, 0.0923, 0.8243], ["Y", 0.8408, 0.8523, 0.8139], ["Y", 0.8399, 0.4646, 0.8675], ["O", 0.5174, 0.0151, 0.9589], ["Y", 0.9859, 0.6784, 0.6834], ["O", 0.7926, 0.6136, 0.842], ["O", 0.1823, 0.3244, 0.9584], ["O", 0.6104, 0.1047, 0.7741], ["O", 0.6883, 0.8349, 0.6587]]}, "structure_after_r2scan": {"lattice_angstrom": [[9.567, 5.524, 0.0], [-9.567, 5.524, 0.0], [0.0, 0.0, 45.588]], "sites_fractional": [["Ga", 0.9986, 0.4998, 0.6162], ["Ga", 0.1638, 0.8296, 0.6157], ["Ga", 0.0074, 0.9987, 0.6152], ["Ga", 0.166, 0.329, 0.6148], ["Ga", 0.3318, 0.6631, 0.6154], ["Ga", 0.3401, 0.1613, 0.6144], ["Ga", 0.497, 0.4949, 0.6154], ["Ga", 0.6703, 0.8314, 0.6178], ["Ga", 0.5007, 0.9963, 0.6135], ["Ga", 0.6683, 0.3264, 0.6139], ["Ga", 0.8254, 0.6584, 0.6168], ["Ga", 0.8333, 0.1637, 0.6156], ["N", 0.1665, 0.6642, 0.6013], ["N", 0.3329, 0.9917, 0.6005], ["N", 0.1726, 0.1656, 0.6008], ["N", 0.3318, 0.4972, 0.6013], ["N", 0.5028, 0.8296, 0.6022], ["N", 0.5049, 0.3325, 0.601], ["N", 0.6636, 0.6642, 0.6019], ["N", 0.8365, 0.9987, 0.6027], ["N", 0.6679, 0.1614, 0.6005], ["N", 0.8315, 0.4955, 0.6013], ["N", 0.9953, 0.8259, 0.602], ["N", 0.9978, 0.3306, 0.6022], ["Ga", 0.1667, 0.6665, 0.5588], ["Ga", 0.3328, 0.9985, 0.5581], ["Ga", 0.1675, 0.1667, 0.5584], ["Ga", 0.3333, 0.4999, 0.5586], ["Ga", 0.5007, 0.8323, 0.5589], ["Ga", 0.5008, 0.3337, 0.5584], ["Ga", 0.6666, 0.6667, 0.5591], ["Ga", 0.8335, 0.9995, 0.5592], ["Ga", 0.6672, 0.1662, 0.5578], ["Ga", 0.8335, 0.5001, 0.5587], ["Ga", 0.9991, 0.8319, 0.559], ["Ga", 0.9996, 0.3333, 0.5589], ["N", 0.0, 0.5, 0.5444], ["N", 0.1667, 0.8333, 0.5444], ["N", 0.0, 0.0, 0.5444], ["N", 0.1667, 0.3333, 0.5444], ["N", 0.3333, 0.6667, 0.5444], ["N", 0.3333, 0.1667, 0.5444], ["N", 0.5, 0.5, 0.5444], ["N", 0.6667, 0.8333, 0.5444], ["N", 0.5, 0.0, 0.5444], ["N", 0.6667, 0.3333, 0.5444], ["N", 0.8333, 0.6667, 0.5444], ["N", 0.8333, 0.1667, 0.5444], ["Ga", 0.0, 0.5, 0.5015], ["Ga", 0.1667, 0.8333, 0.5015], ["Ga", 0.0, 0.0, 0.5015], ["Ga", 0.1667, 0.3333, 0.5015], ["Ga", 0.3333, 0.6667, 0.5015], ["Ga", 0.3333, 0.1667, 0.5015], ["Ga", 0.5, 0.5, 0.5015], ["Ga", 0.6667, 0.8333, 0.5015], ["Ga", 0.5, 0.0, 0.5015], ["Ga", 0.6667, 0.3333, 0.5015], ["Ga", 0.8333, 0.6667, 0.5015], ["Ga", 0.8333, 0.1667, 0.5015], ["N", 0.1667, 0.6667, 0.4875], ["N", 0.3333, 1.0, 0.4875], ["N", 0.1667, 0.1667, 0.4875], ["N", 0.3333, 0.5, 0.4875], ["N", 0.5, 0.8333, 0.4875], ["N", 0.5, 0.3333, 0.4875], ["N", 0.6667, 0.6667, 0.4875], ["N", 0.8333, 1.0, 0.4875], ["N", 0.6667, 0.1667, 0.4875], ["N", 0.8333, 0.5, 0.4875], ["N", 0.0, 0.8333, 0.4875], ["N", 1.0, 0.3333, 0.4875], ["Ga", 0.1667, 0.6667, 0.4445], ["Ga", 0.3333, 1.0, 0.4445], ["Ga", 0.1667, 0.1667, 0.4445], ["Ga", 0.3333, 0.5, 0.4445], ["Ga", 0.5, 0.8333, 0.4445], ["Ga", 0.5, 0.3333, 0.4445], ["Ga", 0.6667, 0.6667, 0.4445], ["Ga", 0.8333, 1.0, 0.4445], ["Ga", 0.6667, 0.1667, 0.4445], ["Ga", 0.8333, 0.5, 0.4445], ["Ga", 0.0, 0.8333, 0.4445], ["Ga", 1.0, 0.3333, 0.4445], ["N", 0.0, 0.5, 0.4305], ["N", 0.1667, 0.8333, 0.4305], ["N", 0.0, 0.0, 0.4305], ["N", 0.1667, 0.3333, 0.4305], ["N", 0.3333, 0.6667, 0.4305], ["N", 0.3333, 0.1667, 0.4305], ["N", 0.5, 0.5, 0.4305], ["N", 0.6667, 0.8333, 0.4305], ["N", 0.5, 0.0, 0.4305], ["N", 0.6667, 0.3333, 0.4305], ["N", 0.8333, 0.6667, 0.4305], ["N", 0.8333, 0.1667, 0.4305], ["Ga", 0.0, 0.5, 0.3876], ["Ga", 0.1667, 0.8333, 0.3876], ["Ga", 0.0, 0.0, 0.3876], ["Ga", 0.1667, 0.3333, 0.3876], ["Ga", 0.3333, 0.6667, 0.3876], ["Ga", 0.3333, 0.1667, 0.3876], ["Ga", 0.5, 0.5, 0.3876], ["Ga", 0.6667, 0.8333, 0.3876], ["Ga", 0.5, 0.0, 0.3876], ["Ga", 0.6667, 0.3333, 0.3876], ["Ga", 0.8333, 0.6667, 0.3876], ["Ga", 0.8333, 0.1667, 0.3876], ["N", 0.1667, 0.6667, 0.3735], ["N", 0.3333, 1.0, 0.3735], ["N", 0.1667, 0.1667, 0.3735], ["N", 0.3333, 0.5, 0.3735], ["N", 0.5, 0.8333, 0.3735], ["N", 0.5, 0.3333, 0.3735], ["N", 0.6667, 0.6667, 0.3735], ["N", 0.8333, 1.0, 0.3735], ["N", 0.6667, 0.1667, 0.3735], ["N", 0.8333, 0.5, 0.3735], ["N", 0.0, 0.8333, 0.3735], ["N", 1.0, 0.3333, 0.3735], ["H", 0.3333, 1.0, 0.3512], ["H", 0.1667, 0.1667, 0.3512], ["H", 0.3333, 0.5, 0.3512], ["H", 0.5, 0.8333, 0.3512], ["H", 0.6667, 0.6667, 0.3512], ["H", 0.6667, 0.1667, 0.3512], ["H", 0.8333, 0.5, 0.3512], ["H", 0.0, 0.8333, 0.3512], ["H", 1.0, 0.3333, 0.3512], ["Ga", 0.997, 0.5081, 0.0003], ["Ga", 0.1656, 0.8373, 0.9979], ["Ga", 0.9981, 0.0024, 0.0012], ["Ga", 0.1731, 0.3365, 0.9997], ["Ga", 0.324, 0.6638, 0.9997], ["Ga", 0.3365, 0.1695, 0.9974], ["Ga", 0.5005, 0.5029, 0.0006], ["Ga", 0.6543, 0.8303, 0.0013], ["Ga", 0.5041, 0.0031, 0.9999], ["Ga", 0.6693, 0.338, 0.0008], ["Ga", 0.8286, 0.6751, 0.0006], ["Ga", 0.845, 0.177, 0.0], ["N", 0.1633, 0.6726, 0.0141], ["N", 0.3347, 0.0034, 0.0123], ["N", 0.1699, 0.1683, 0.0134], ["N", 0.3346, 0.5025, 0.0145], ["N", 0.4902, 0.8326, 0.0146], ["N", 0.4991, 0.3337, 0.0135], ["N", 0.6632, 0.6692, 0.0154], ["N", 0.8284, 0.0008, 0.0137], ["N", 0.6721, 0.1707, 0.0138], ["N", 0.8315, 0.5076, 0.0143], ["N", 0.0011, 0.8372, 0.014], ["N", 0.0092, 0.345, 0.0141], ["Ga", 0.1665, 0.6679, 0.0566], ["Ga", 0.3331, 0.0004, 0.0559], ["Ga", 0.168, 0.1673, 0.0565], ["Ga", 0.3335, 0.5004, 0.0569], ["Ga", 0.4981, 0.833, 0.057], ["Ga", 0.4993, 0.3329, 0.0565], ["Ga", 0.6662, 0.6667, 0.0575], ["Ga", 0.8324, 0.0, 0.0567], ["Ga", 0.6675, 0.1669, 0.0567], ["Ga", 0.8333, 0.5012, 0.057], ["Ga", 0.0008, 0.8336, 0.0567], ["Ga", 0.0019, 0.3354, 0.0568], ["N", 0.0, 0.5, 0.071], ["N", 0.1667, 0.8333, 0.071], ["N", 0.0, 0.0, 0.071], ["N", 0.1667, 0.3333, 0.071], ["N", 0.3333, 0.6667, 0.071], ["N", 0.3333, 0.1667, 0.071], ["N", 0.5, 0.5, 0.071], ["N", 0.6667, 0.8333, 0.071], ["N", 0.5, 0.0, 0.071], ["N", 0.6667, 0.3333, 0.071], ["N", 0.8333, 0.6667, 0.071], ["N", 0.8333, 0.1667, 0.071], ["Ga", 0.0, 0.5, 0.1139], ["Ga", 0.1667, 0.8333, 0.1139], ["Ga", 0.0, 0.0, 0.1139], ["Ga", 0.1667, 0.3333, 0.1139], ["Ga", 0.3333, 0.6667, 0.1139], ["Ga", 0.3333, 0.1667, 0.1139], ["Ga", 0.5, 0.5, 0.1139], ["Ga", 0.6667, 0.8333, 0.1139], ["Ga", 0.5, 0.0, 0.1139], ["Ga", 0.6667, 0.3333, 0.1139], ["Ga", 0.8333, 0.6667, 0.1139], ["Ga", 0.8333, 0.1667, 0.1139], ["N", 0.1667, 0.6667, 0.128], ["N", 0.3333, 1.0, 0.128], ["N", 0.1667, 0.1667, 0.128], ["N", 0.3333, 0.5, 0.128], ["N", 0.5, 0.8333, 0.128], ["N", 0.5, 0.3333, 0.128], ["N", 0.6667, 0.6667, 0.128], ["N", 0.8333, 1.0, 0.128], ["N", 0.6667, 0.1667, 0.128], ["N", 0.8333, 0.5, 0.128], ["N", 0.0, 0.8333, 0.128], ["N", 1.0, 0.3333, 0.128], ["Ga", 0.1667, 0.6667, 0.1709], ["Ga", 0.3333, 1.0, 0.1709], ["Ga", 0.1667, 0.1667, 0.1709], ["Ga", 0.3333, 0.5, 0.1709], ["Ga", 0.5, 0.8333, 0.1709], ["Ga", 0.5, 0.3333, 0.1709], ["Ga", 0.6667, 0.6667, 0.1709], ["Ga", 0.8333, 1.0, 0.1709], ["Ga", 0.6667, 0.1667, 0.1709], ["Ga", 0.8333, 0.5, 0.1709], ["Ga", 0.0, 0.8333, 0.1709], ["Ga", 1.0, 0.3333, 0.1709], ["N", 0.0, 0.5, 0.185], ["N", 0.1667, 0.8333, 0.185], ["N", 0.0, 0.0, 0.185], ["N", 0.1667, 0.3333, 0.185], ["N", 0.3333, 0.6667, 0.185], ["N", 0.3333, 0.1667, 0.185], ["N", 0.5, 0.5, 0.185], ["N", 0.6667, 0.8333, 0.185], ["N", 0.5, 0.0, 0.185], ["N", 0.6667, 0.3333, 0.185], ["N", 0.8333, 0.6667, 0.185], ["N", 0.8333, 0.1667, 0.185], ["Ga", 0.0, 0.5, 0.2279], ["Ga", 0.1667, 0.8333, 0.2279], ["Ga", 0.0, 0.0, 0.2279], ["Ga", 0.1667, 0.3333, 0.2279], ["Ga", 0.3333, 0.6667, 0.2279], ["Ga", 0.3333, 0.1667, 0.2279], ["Ga", 0.5, 0.5, 0.2279], ["Ga", 0.6667, 0.8333, 0.2279], ["Ga", 0.5, 0.0, 0.2279], ["Ga", 0.6667, 0.3333, 0.2279], ["Ga", 0.8333, 0.6667, 0.2279], ["Ga", 0.8333, 0.1667, 0.2279], ["N", 0.1667, 0.6667, 0.2419], ["N", 0.3333, 1.0, 0.2419], ["N", 0.1667, 0.1667, 0.2419], ["N", 0.3333, 0.5, 0.2419], ["N", 0.5, 0.8333, 0.2419], ["N", 0.5, 0.3333, 0.2419], ["N", 0.6667, 0.6667, 0.2419], ["N", 0.8333, 1.0, 0.2419], ["N", 0.6667, 0.1667, 0.2419], ["N", 0.8333, 0.5, 0.2419], ["N", 0.0, 0.8333, 0.2419], ["N", 1.0, 0.3333, 0.2419], ["H", 0.3333, 1.0, 0.2643], ["H", 0.1667, 0.1667, 0.2643], ["H", 0.3333, 0.5, 0.2643], ["H", 0.5, 0.8333, 0.2643], ["H", 0.6667, 0.6667, 0.2643], ["H", 0.6667, 0.1667, 0.2643], ["H", 0.8333, 0.5, 0.2643], ["H", 0.0, 0.8333, 0.2643], ["H", 1.0, 0.3333, 0.2643], ["Y", 0.1504, 0.1445, 0.9333], ["Y", 0.2709, 0.4268, 0.8701], ["O", 0.6692, 0.288, 0.6556], ["O", 0.3353, 0.6225, 0.8397], ["Y", 0.7972, 0.8799, 0.9369], ["O", 0.4859, 0.4846, 0.6559], ["O", 0.997, 0.3296, 0.7211], ["O", 0.243, 0.5613, 0.9014], ["Y", 0.7068, 0.1874, 0.9374], ["Y", 0.5061, 0.6592, 0.6829], ["Y", 0.2368, 0.7087, 0.8683], ["O", 0.0851, 0.0972, 0.7133], ["Y", 0.3777, 0.3966, 0.7402], ["Si", 0.1688, 0.9419, 0.8237], ["Y", 0.4993, 0.6591, 0.8073], ["O", 0.7882, 0.0564, 0.9085], ["O", 0.9763, 0.7923, 0.7262], ["O", 0.5419, 0.1918, 0.906], ["Y", 0.5471, 0.223, 0.7447], ["O", 0.1894, 0.1997, 0.765], ["O", 0.3101, 0.5058, 0.7113], ["O", 0.4255, 0.9103, 0.8876], ["O", 0.502, 0.5011, 0.9603], ["O", 0.6678, 0.7915, 0.8414], ["Y", 0.9466, 0.4649, 0.747], ["O", 0.2349, 0.8419, 0.8281], ["O", 0.5586, 0.0095, 0.8336], ["O", 0.4449, 0.4558, 0.8983], ["O", 0.6337, 0.1346, 0.7055], ["O", 0.2365, 0.0407, 0.894], ["O", 0.9858, 0.5271, 0.9595], ["O", 0.0559, 0.9212, 0.8498], ["Y", 0.3345, 0.842, 0.6801], ["O", 0.8009, 0.1453, 0.6586], ["O", 0.0465, 0.5239, 0.8484], ["O", 0.3289, 0.5015, 0.7782], ["O", 0.5238, 0.0071, 0.6552], ["O", 0.9653, 0.903, 0.9053], ["O", 0.8866, 0.3244, 0.9008], ["Y", 0.4185, 0.9486, 0.795], ["O", 0.7677, 0.4582, 0.7683], ["Y", 0.1304, 0.481, 0.8091], ["Y", 0.3026, 0.2839, 0.8058], ["Y", 0.4762, 0.1179, 0.8623], ["O", 0.1625, 0.3184, 0.8308], ["O", 0.4833, 0.4677, 0.8331], ["O", 0.6245, 0.7597, 0.9017], ["Y", 0.7762, 0.1598, 0.8115], ["O", 0.8448, 0.1383, 0.8568], ["O", 0.676, 0.3401, 0.9606], ["Y", 0.352, 0.9806, 0.9311], ["Y", 0.983, 0.1689, 0.7517], ["O", 0.7012, 0.6762, 0.7869], ["O", 0.8082, 0.9857, 0.7273], ["Y", 0.6198, 0.963, 0.7404], ["O", 0.1576, 0.6586, 0.7083], ["O", 0.4728, 0.8058, 0.7754], ["O", 0.4664, 0.8065, 0.7121], ["Y", 0.7734, 0.639, 0.7431], ["Y", 0.1444, 0.9846, 0.7459], ["Si", 0.9063, 0.1931, 0.8894], ["Y", 0.3011, 0.653, 0.744], ["O", 0.9464, 0.3175, 0.7831], ["O", 0.0699, 0.243, 0.8976], ["O", 0.1615, 0.8257, 0.6562], ["O", 0.1616, 0.844, 0.9565], ["O", 0.8247, 0.7124, 0.9607], ["O", 0.1576, 0.3208, 0.6551], ["Y", 0.5469, 0.3757, 0.931], ["O", 0.7967, 0.6226, 0.6565], ["O", 0.0773, 0.9183, 0.7943], ["O", 0.6128, 0.806, 0.9618], ["O", 0.9989, 0.5121, 0.656], ["O", 0.1295, 0.6091, 0.7722], ["Y", 0.6641, 0.4598, 0.8081], ["O", 0.3354, 0.6702, 0.6566], ["O", 0.8846, 0.2196, 0.9609], ["O", 0.0855, 0.7607, 0.8911], ["Y", 0.6308, 0.9224, 0.8723], ["O", 0.5882, 0.5715, 0.717], ["Y", 0.1225, 0.4573, 0.6835], ["O", 0.8093, 0.5006, 0.7113], ["Y", 0.64, 0.6076, 0.8726], ["O", 0.2827, 0.6217, 0.9607], ["O", 0.9906, 0.0142, 0.9612], ["O", 0.6761, 0.3038, 0.8396], ["Y", 0.8729, 0.0049, 0.6819], ["O", 0.4326, 0.2735, 0.7112], ["Y", 0.2328, 0.1945, 0.6767], ["Y", 0.9581, 0.6763, 0.9349], ["O", 0.4842, 0.3359, 0.7753], ["O", 0.0335, 0.0163, 0.6549], ["Y", 0.4473, 0.63, 0.9344], ["O", 0.8427, 0.0196, 0.7918], ["O", 0.3424, 0.1668, 0.9546], ["O", 0.7532, 0.533, 0.9033], ["O", 0.3547, 0.0096, 0.7524], ["Si", 0.085, 0.9066, 0.8852], ["Y", 0.6247, 0.4339, 0.6813], ["Y", 0.0873, 0.4288, 0.9379], ["O", 0.3661, 0.1538, 0.6531], ["Si", 0.6578, 0.1463, 0.6699], ["O", 0.3115, 0.0975, 0.8252], ["Y", 0.852, 0.8499, 0.8141], ["Y", 0.8467, 0.4654, 0.8673], ["O", 0.5206, 0.0168, 0.9591], ["Y", 0.9803, 0.6743, 0.6835], ["O", 0.7989, 0.6119, 0.8416], ["O", 0.1851, 0.3256, 0.9586], ["O", 0.6228, 0.1131, 0.7741], ["O", 0.6856, 0.8344, 0.6589]]}, "definitions": "The barrier for holes is the channel's valence edge less the insulator's, and that for electrons is the insulator's conduction edge less the channel's. By our own rule, the glass's valence edge passes over one filled level for every 20 anions, which in oxides usually puts it 0.2 to 0.7 eV under the highest, and with nitrogen can put it further. Its conduction edge passes over up to as many empty levels that are spread over fewer than ten atoms.", "run_times": ["r²SCAN and HSE06 on the channel's crystal (4 atoms): 11 s on 16 vCPUs (Intel Xeon).", "melt, quench and vibrations of the glass with PET-MAD, 6 runs (102 atoms): 940 to 2,115 s each on 4 vCPUs (AMD EPYC, Intel Xeon).", "r²SCAN relaxation of the glass in the DFT code, 6 runs (102 atoms): 167 to 469 s each on 16 vCPUs (AMD EPYC, Intel Xeon).", "levels of the glass in the DFT code, once with HSE06 and twice with dielectric-dependent PBE0, 6 runs (102 atoms): 212 to 444 s each on 16 vCPUs (AMD EPYC, Intel Xeon).", "melt and quench of the insulator on the channel with PET-MAD, 10 runs (279 atoms): 1,203 to 3,308 s each on 16 vCPUs (AMD EPYC).", "r²SCAN relaxation of the stack in the DFT code, 10 runs (369 atoms): 279 to 573 s each on 16 vCPUs (AMD EPYC, Intel Xeon)."]}